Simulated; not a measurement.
{"formula": "Sc3CuGa2", "space_group": "P4/mmm", "property": "plasma frequency and Fermi velocity", "method": {"name": "r²SCAN", "program": "The DFT code and BoltzTraP2 26.3.1", "known_error": "In our tests on 28 metals, its plasma frequencies missed the measured ones by 13% in the median and were mostly too high, most of all in the magnets Fe and FeSn, at 1.7 and 2.6 times the measured."}, "notes": ["BoltzTraP2 interpolated the bands from 462 irreducible k-points. The sums over the Fermi surface are at 300 K, without spin–orbit coupling. The plasma frequency is Drude's, unscreened. All electrons are taken to have one mean free path λ, which isn't calculated. Correlations that make electrons heavier are left out."], "caution": "The crystal's structure or ground state is in some doubt; see the notes after the results.", "structure": {"cell": {"a": 3.245, "c": 10.317}, "sites": [["Sc", "1a", 0, 0, 0], ["Sc", "2g", 0, 0, 0.3451], ["Cu", "1d", 0.5, 0.5, 0.5], ["Ga", "2h", 0.5, 0.5, 0.1748]], "relaxed_in": "r²SCAN", "starting_structure": "a calculated one from the Alexandria database"}, "values": {"plasma_frequency_eV": 3.45, "rms_fermi_velocity_1e5_m_per_s": 4.08, "resistivity_times_mean_free_path_1e-16_ohm_m2": 17.8, "lowest_plasma_frequency_eV": 3.16, "highest_plasma_frequency_eV": 3.59, "resistivity_times_mean_free_path_along_best_axis_1e-16_ohm_m2": 16.8, "resistivity_times_mean_free_path_along_worst_axis_1e-16_ohm_m2": 20.2}, "ground_state": {"method": "r²SCAN", "program": "dft", "energy_above_hull_meV_per_atom": 46, "magnetic_order": "none"}, "notes_on_the_results": {"notes": ["The plasma frequency is 3.59 eV in the ab plane and 3.16 along c, with a root mean square of 3.45. On their own k-mesh, these sums have 0.50 states per eV and atom at the Fermi level.", "The resistivity times λ is 16.8 × 10⁻¹⁶ Ω m² in the ab plane and 20.2 along c, with a harmonic mean of 17.8.", "The remaining notes are on the crystal's structure and ground state.", "Another structure of this formula, one from Alexandria in space group P-3m1, lies 14 meV per atom below the crystal."]}, "run_times": {"this_property": ["r²SCAN single point with band energies, 4 runs (6 atoms, 392 k-points): from 8 s (bands at 84 k-points) to 21 s (bands at 320 k-points) on 4 vCPUs (AMD EPYC), summing to 60 s.", "r²SCAN single point with band energies (6 atoms, 392 k-points, bands at 462 k-points): 4 s on 16 vCPUs (AMD EPYC).", "BoltzTraP2, band interpolation and Boltzmann transport, 3 runs (6 atoms, 6 bands): from 6 s (84 irreducible k-points) to 6 s (462 irreducible k-points) on 4 vCPUs (AMD EPYC), summing to 18 s.", "Together these used 6.3 vCPU-minutes."]}}